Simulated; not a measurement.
{"series": "Core levels of the products of the adsorption of compounds of Zr on dried amorphous SiO₂, with strained, exposed Si and 1.4 free OH per nm²", "what_changes": "the ligands", "about": "These values are gathered from the members' own records, and the series may have further members that aren't given here. A pair of members is compared in the methods that have both. The methods disagree on it if two put it in opposite orders, each by more than any stated margin, and it's otherwise too close to tell if one is within that margin. Signs are counted likewise. A percentage is null where the mean size is within the margin. Agreement between methods doesn't show that they're right.", "quantities": [{"quantity": "Zr 3d5/2 binding energy from the clean face's vacuum level, in eV", "methods_and_checks": ["Plane-wave PAW DFT in VASP 6.6.1, as the difference of total energies with and without a core hole, corrected on a surface for the hole's periodic images. Each functional takes the same structure, which r²SCAN+rVV10 in our DFT code relaxed, mostly from a learned potential's proposal. Each element's binding energies are tied to one measured line, so the functionals' agreement on their size shows little, and it's their changes between members that test them. The runs have a frozen core, and on our test molecules r²SCAN's 2p shifts of Al, Si, P and S were on average 6 to 7% larger than all-electron PySCF's, by up to 0.6 eV, and some metals' were off by as large a share or more. A small shift whose initial- and final-state parts nearly cancel can be off by a larger one. A member with unlike atoms of an element gives the sort that its note names. Unless the quantity names an element, that atom can be of another element from one member to the next, as the one that binds comes first. Outside metals each face has its own zero, its vacuum level, so a change of binding energy between faces includes that of their potentials, and spectra wouldn't show it as it stands. Members can differ in their site and coverage, and their own records have the known errors."], "members": [{"member": "ZrCl4", "note": "3d5/2 of Zr in Cl3Zr, bonded to 3 Cl, and to O of the surface; its sort is unchecked against measurements", "r²SCAN": 188.51, "HSE06": 188.53, "PBEsol": 188.1}, {"member": "ZrCp(NMe2)3", "note": "3d5/2 of Zr in C9H17N2Zr, bonded to 2 N and 5 C, and to O of the surface; its sort is unchecked against measurements", "r²SCAN": 186.05, "HSE06": 185.98, "PBEsol": 185.76}, {"member": "Zr(NEtMe)4", "note": "3d5/2 of Zr in C9H24N3Zr, bonded to 3 N, and to 3 O of the surface; its sort is unchecked against measurements", "r²SCAN": 186.16, "HSE06": 186.2, "PBEsol": 185.84}], "agreement": {"margin": 0.1, "all methods": {"on_each_member's_sign": {"agree": 3, "disagree": 0}, "on_each_pair's_order": {"agree": 2, "disagree": 0, "too_close_to_tell": 1}}, "HSE06 against r²SCAN": {"on_each_member's_sign": {"agree": 3, "disagree": 0}, "on_each_pair's_order": {"agree": 3, "disagree": 0}, "mean_difference": -0.00333, "mean_absolute_difference_as_percent_of_the_mean_size": 0.0, "mean_absolute_difference_in_changes_between_members_as_percent_of_their_mean_size": 4.5}, "PBEsol against r²SCAN": {"on_each_member's_sign": {"agree": 3, "disagree": 0}, "on_each_pair's_order": {"agree": 2, "disagree": 0, "too_close_to_tell": 1}, "mean_difference": -0.34, "mean_absolute_difference_as_percent_of_the_mean_size": 0.2, "mean_absolute_difference_in_changes_between_members_as_percent_of_their_mean_size": 4.9}}}, {"quantity": "shift of the named atom's line from the free molecule's, in eV", "methods_and_checks": ["Plane-wave PAW DFT in VASP 6.6.1, as the difference of total energies with and without a core hole, corrected on a surface for the hole's periodic images. Each functional takes the same structure, which r²SCAN+rVV10 in our DFT code relaxed, mostly from a learned potential's proposal. Each element's binding energies are tied to one measured line, so the functionals' agreement on their size shows little, and it's their changes between members that test them. The runs have a frozen core, and on our test molecules r²SCAN's 2p shifts of Al, Si, P and S were on average 6 to 7% larger than all-electron PySCF's, by up to 0.6 eV, and some metals' were off by as large a share or more. A small shift whose initial- and final-state parts nearly cancel can be off by a larger one. A member with unlike atoms of an element gives the sort that its note names. Unless the quantity names an element, that atom can be of another element from one member to the next, as the one that binds comes first. Outside metals each face has its own zero, its vacuum level, so a change of binding energy between faces includes that of their potentials, and spectra wouldn't show it as it stands. Members can differ in their site and coverage, and their own records have the known errors."], "members": [{"member": "ZrCl4", "note": "3d5/2 of Zr in Cl3Zr, bonded to 3 Cl, and to O of the surface; counted from free ZrCl4's Zr bonded to 4 Cl; its sort is unchecked against measurements", "r²SCAN": -0.84, "HSE06": -0.82, "PBEsol": -0.86}, {"member": "ZrCp(NMe2)3", "note": "3d5/2 of Zr in C9H17N2Zr, bonded to 2 N and 5 C, and to O of the surface; counted from free ZrCp(NMe2)3's Zr bonded to 3 N and 5 C; its sort is unchecked against measurements", "r²SCAN": 0.59, "HSE06": 0.59, "PBEsol": 0.57}, {"member": "Zr(NEtMe)4", "note": "3d5/2 of Zr in C9H24N3Zr, bonded to 3 N, and to 3 O of the surface; counted from free Zr(NEtMe)4's Zr bonded to 4 N; its sort is unchecked against measurements", "r²SCAN": 1.01, "HSE06": 1.05, "PBEsol": 0.97}], "agreement": {"margin": 0.1, "all methods": {"on_each_member's_sign": {"agree": 3, "disagree": 0}, "on_each_pair's_order": {"agree": 3, "disagree": 0}}, "HSE06 against r²SCAN": {"on_each_member's_sign": {"agree": 3, "disagree": 0}, "on_each_pair's_order": {"agree": 3, "disagree": 0}, "mean_difference": 0.02, "mean_absolute_difference_as_percent_of_the_mean_size": 2.5, "mean_absolute_difference_in_changes_between_members_as_percent_of_their_mean_size": 2.2}, "PBEsol against r²SCAN": {"on_each_member's_sign": {"agree": 3, "disagree": 0}, "on_each_pair's_order": {"agree": 3, "disagree": 0}, "mean_difference": -0.0267, "mean_absolute_difference_as_percent_of_the_mean_size": 3.3, "mean_absolute_difference_in_changes_between_members_as_percent_of_their_mean_size": 1.1}}}, {"quantity": "shift from the substrate's own line, of a surface atom that the species has changed, in eV", "methods_and_checks": ["Plane-wave PAW DFT in VASP 6.6.1, as the difference of total energies with and without a core hole, corrected on a surface for the hole's periodic images. Each functional takes the same structure, which r²SCAN+rVV10 in our DFT code relaxed, mostly from a learned potential's proposal. Each element's binding energies are tied to one measured line, so the functionals' agreement on their size shows little, and it's their changes between members that test them. The runs have a frozen core, and on our test molecules r²SCAN's 2p shifts of Al, Si, P and S were on average 6 to 7% larger than all-electron PySCF's, by up to 0.6 eV, and some metals' were off by as large a share or more. A small shift whose initial- and final-state parts nearly cancel can be off by a larger one. A member with unlike atoms of an element gives the sort that its note names. Unless the quantity names an element, that atom can be of another element from one member to the next, as the one that binds comes first. Outside metals each face has its own zero, its vacuum level, so a change of binding energy between faces includes that of their potentials, and spectra wouldn't show it as it stands. Members can differ in their site and coverage, and their own records have the known errors."], "members": [{"member": "ZrCl4", "note": "2p3/2 of surface Si bonded to 3 O, and to Cl of the species; its sort is unchecked against measurements", "r²SCAN": 0.36, "HSE06": 0.38, "PBEsol": 0.34}, {"member": "ZrCp(NMe2)3", "note": "2p3/2 of surface Si bonded to 3 O, and to N of the species; its sort is unchecked against measurements", "r²SCAN": -0.68, "HSE06": -0.67, "PBEsol": -0.66}, {"member": "Zr(NEtMe)4", "note": "2p3/2 of surface Si bonded to 3 O, and to N of the species; the mean of 1 at -1.74 and 1 at -0.03 in r²SCAN; its sort is unchecked against measurements", "r²SCAN": -0.89, "HSE06": -0.85, "PBEsol": -0.85}], "agreement": {"margin": 0.1, "all methods": {"on_each_member's_sign": {"agree": 3, "disagree": 0}, "on_each_pair's_order": {"agree": 3, "disagree": 0}}, "HSE06 against r²SCAN": {"on_each_member's_sign": {"agree": 3, "disagree": 0}, "on_each_pair's_order": {"agree": 3, "disagree": 0}, "mean_difference": 0.0233, "mean_absolute_difference_as_percent_of_the_mean_size": 3.6, "mean_absolute_difference_in_changes_between_members_as_percent_of_their_mean_size": 2.4}, "PBEsol against r²SCAN": {"on_each_member's_sign": {"agree": 3, "disagree": 0}, "on_each_pair's_order": {"agree": 3, "disagree": 0}, "mean_difference": 0.0133, "mean_absolute_difference_as_percent_of_the_mean_size": 4.1, "mean_absolute_difference_in_changes_between_members_as_percent_of_their_mean_size": 4.8}}}, {"quantity": "N 1s binding energy from the clean face's vacuum level, in eV", "methods_and_checks": ["Plane-wave PAW DFT in VASP 6.6.1, as the difference of total energies with and without a core hole, corrected on a surface for the hole's periodic images. Each functional takes the same structure, which r²SCAN+rVV10 in our DFT code relaxed, mostly from a learned potential's proposal. Each element's binding energies are tied to one measured line, so the functionals' agreement on their size shows little, and it's their changes between members that test them. The runs have a frozen core, and on our test molecules r²SCAN's 2p shifts of Al, Si, P and S were on average 6 to 7% larger than all-electron PySCF's, by up to 0.6 eV, and some metals' were off by as large a share or more. A small shift whose initial- and final-state parts nearly cancel can be off by a larger one. A member with unlike atoms of an element gives the sort that its note names. Unless the quantity names an element, that atom can be of another element from one member to the next, as the one that binds comes first. Outside metals each face has its own zero, its vacuum level, so a change of binding energy between faces includes that of their potentials, and spectra wouldn't show it as it stands. Members can differ in their site and coverage, and their own records have the known errors."], "members": [{"member": "ZrCp(NMe2)3", "note": "1s of N in C2H6N, bonded to 2 C, and to Si of the surface; its sort is unchecked against measurements", "r²SCAN": 404.14, "HSE06": 404.22, "PBEsol": 404.27}, {"member": "Zr(NEtMe)4", "note": "1s of N in C3H8N, bonded to 2 C, and to Si of the surface; its sort is unchecked against measurements", "r²SCAN": 403.28, "HSE06": 403.3, "PBEsol": 403.43}], "agreement": {"margin": 0.1, "all methods": {"on_each_member's_sign": {"agree": 2, "disagree": 0}, "on_each_pair's_order": {"agree": 1, "disagree": 0}}, "HSE06 against r²SCAN": {"on_each_member's_sign": {"agree": 2, "disagree": 0}, "on_each_pair's_order": {"agree": 1, "disagree": 0}, "mean_difference": 0.05, "mean_absolute_difference_as_percent_of_the_mean_size": 0.0, "mean_absolute_difference_in_changes_between_members_as_percent_of_their_mean_size": 7.0}, "PBEsol against r²SCAN": {"on_each_member's_sign": {"agree": 2, "disagree": 0}, "on_each_pair's_order": {"agree": 1, "disagree": 0}, "mean_difference": 0.14, "mean_absolute_difference_as_percent_of_the_mean_size": 0.0, "mean_absolute_difference_in_changes_between_members_as_percent_of_their_mean_size": 2.3}}}, {"quantity": "C 1s binding energy from the clean face's vacuum level, in eV", "methods_and_checks": ["Plane-wave PAW DFT in VASP 6.6.1, as the difference of total energies with and without a core hole, corrected on a surface for the hole's periodic images. Each functional takes the same structure, which r²SCAN+rVV10 in our DFT code relaxed, mostly from a learned potential's proposal. Each element's binding energies are tied to one measured line, so the functionals' agreement on their size shows little, and it's their changes between members that test them. The runs have a frozen core, and on our test molecules r²SCAN's 2p shifts of Al, Si, P and S were on average 6 to 7% larger than all-electron PySCF's, by up to 0.6 eV, and some metals' were off by as large a share or more. A small shift whose initial- and final-state parts nearly cancel can be off by a larger one. A member with unlike atoms of an element gives the sort that its note names. Unless the quantity names an element, that atom can be of another element from one member to the next, as the one that binds comes first. Outside metals each face has its own zero, its vacuum level, so a change of binding energy between faces includes that of their potentials, and spectra wouldn't show it as it stands. Members can differ in their site and coverage, and their own records have the known errors."], "members": [{"member": "ZrCp(NMe2)3", "note": "1s of C in C2H6N, bonded to 3 H and N; its sort is unchecked against measurements", "r²SCAN": 291.1, "HSE06": 291.13, "PBEsol": 291.05}, {"member": "Zr(NEtMe)4", "note": "1s of C in C3H8N, bonded to 3 H and N; its sort is unchecked against measurements", "r²SCAN": 290.37, "HSE06": 290.4, "PBEsol": 290.34}], "agreement": {"margin": 0.1, "all methods": {"on_each_member's_sign": {"agree": 2, "disagree": 0}, "on_each_pair's_order": {"agree": 1, "disagree": 0}}, "HSE06 against r²SCAN": {"on_each_member's_sign": {"agree": 2, "disagree": 0}, "on_each_pair's_order": {"agree": 1, "disagree": 0}, "mean_difference": 0.03, "mean_absolute_difference_as_percent_of_the_mean_size": 0.0, "mean_absolute_difference_in_changes_between_members_as_percent_of_their_mean_size": 0.0}, "PBEsol against r²SCAN": {"on_each_member's_sign": {"agree": 2, "disagree": 0}, "on_each_pair's_order": {"agree": 1, "disagree": 0}, "mean_difference": -0.04, "mean_absolute_difference_as_percent_of_the_mean_size": 0.0, "mean_absolute_difference_in_changes_between_members_as_percent_of_their_mean_size": 2.7}}}]}